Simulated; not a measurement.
{"formula": "Rb3Ba2RhO6", "space_group": "C2/m", "property": "relaxed structure and formation energy", "method": {"name": "r²SCAN", "program": "dft", "known_error": "On oxides and halides in our tests, it missed measured formation enthalpies by 0.07 eV per atom and volumes by 1% on average. Its competing phases and elements may have used any of our builds. Put on one zero, their energies agreed within 0.13 meV per atom in nine of ten, but about one magnetic run in fifty ended in another state."}, "notes": ["A learned potential took the relaxation's first steps, and DFT finished it. No distortion of lower symmetry was looked for, except any that an order of spins or orbitals brings, so the crystal may be unstable against one.", "The hull is built from a list of measured and predicted phases of these elements, in the same method. Most of those were relaxed by a learned potential and then loosely by DFT, which in a few left the potential's cell as it was.", "In our tests the cohesive energies of 22 transition metals missed by 0.4 eV per atom on average, and a compound carries its elements' errors in proportion.", "A label such as Rb1 counts that element's sites, in the structure's order.", "The formation energy is relative to bcc Rb, bcc Ba, fcc Rh and O₂ molecules.", "Our list of phases has no other structure of this formula, so none was compared.", "The calculation leaves out spin–orbit coupling, which is strong on Rh, and can change or remove the moments, and with them the order and any gap.", "r²SCAN can choose the wrong magnetic order, or give one to a crystal that really has none."], "caution": "Some of these results are doubtful; see the notes after them.", "structure": {"cell": {"a": 6.362, "b": 11.062, "c": 6.706, "beta": 108.56}, "sites": [["Rb", "2a", 0, 0, 0], ["Rb", "4g", 0, 0.3402, 0], ["Ba", "4h", 0, 0.1667, 0.5], ["Rh", "2d", 0, 0.5, 0.5], ["O", "4i", 0.2926, 0, 0.6841], ["O", "8j", 0.1898, 0.3707, 0.6816]], "relaxed_in": "r²SCAN", "before_relaxation": {"source": "a calculated one from the Alexandria database", "space_group": "C2/m", "cell": {"a": 6.456, "b": 11.226, "c": 6.794, "beta": 108.27}, "sites": [["Rb", "2a", 0, 0, 0], ["Rb", "4g", 0, 0.3424, 0], ["Ba", "4h", 0, 0.1672, 0.5], ["Rh", "2d", 0, 0.5, 0.5], ["O", "4i", 0.2948, 0, 0.6829], ["O", "8j", 0.1921, 0.3691, 0.6831]]}}, "values": {"formation_energy_eV_per_atom": -1.709, "energy_above_hull_meV_per_atom": 50, "cohesive_energy_eV_per_atom": 4.11, "band_gap_eV": 0.25, "gap_is_direct": false, "least_direct_gap_eV": 0.32, "density_g_per_cm3": 5.42, "volume_Å3_per_atom": 18.64, "magnetic_order": "ferromagnetic", "kind_of_order_is_decided_in_this_method": false, "net_moment_μB_per_formula_unit": 2.0, "dimensions_of_bonding": 3, "is_polar": false, "nearest_neighbours_Å": {"Rh–O": 2.01, "Ba–O": 2.63, "Rb–O": 2.75}, "neighbours": {"Rb1": "6 O (4 at 2.80 and 2 at 3.24 Å)", "Rb2": "6 O (2 at 2.75, 2 at 2.79 and 2 at 3.35 Å)", "Ba": "6 O (2 at 2.63 and 4 at 2.66 Å)", "Rh": "6 O (4 at 2.01 and 2 at 2.07 Å) [RhO₆ octahedron]", "O1": "1 Rh at 2.07 Å, 2 Ba at 2.63 Å and 3 Rb (2 at 2.75 and 1 at 3.24 Å)", "O2": "1 Rh at 2.01 Å, 2 Ba at 2.66 Å and 3 Rb (1 at 2.79, 1 at 2.80 and 1 at 3.35 Å)"}, "shortest_distances_of_other_pairs_Å": {"Rb–Rb": 3.54, "Ba–Ba": 3.68, "Ba–Rh": 3.68, "Rb–Rh": 3.79, "Rb–Ba": 3.82}, "lowest_mixture_of_other_formulas": [{"formula": "Ba4RhO6", "space_group": "R-3c", "share_of_atoms": 0.458, "formation_energy_eV_per_atom": -2.388, "structure_is_by_analogy": true}, {"formula": "Rb4RhO4", "space_group": "I4/m", "share_of_atoms": 0.375, "formation_energy_eV_per_atom": -1.27, "structure_is_from": "Alexandria"}, {"formula": "Rb2O2", "space_group": "Immm", "share_of_atoms": 0.167, "formation_energy_eV_per_atom": -1.125, "structure_is_from": "the Materials Project"}], "energy_above_that_mixture_meV_per_atom": 50}, "notes_on_the_results": {"notes": ["Through its 6 O, Ba shares edges with 3 Ba and 3 Rh. Through its 6 O, Rh shares edges with 6 Ba. That count leaves out Rb.", "The magnetic order is undecided, since the lowest states are too close to rank with confidence.", "The gap depends on the order: in r²SCAN and on the same k-points, another state, with opposed spins and no net moment, has a gap that is 0.16 eV wider.", "A distortion to a lower symmetry shifts atoms by up to 0.06 Å, which is averaged out in the structure that is given. Before that averaging, Rh has 6 O (2 at 1.95 and 4 at 2.07 Å).", "The band gap is indirect, from a point near k = (0.27, 0.28, 0.25) to a point near k = (0.21, 0.86, −0.22). Both edges of the gap belong to the minority spin. The least direct gap within one spin lies at a point near k = (0.22, 0.74, −0.22). Here k is in the reciprocal axes of the conventional cell.", "Without a U, the gap in r²SCAN of a compound with moments on an open d shell can be several times too narrow."]}, "run_times": {"relaxation_and_ground_state": ["The learned potential PET-MAD, first guess at the structure, which DFT may not use (12 atoms): 16 s on 4 vCPUs (AMD EPYC).", "r²SCAN single point, 7 runs (12 atoms): from 18 s (100 k-points, light settings) to 51 s (100 k-points, spin-polarised, light settings) on 4 vCPUs (Intel Xeon), summing to 4.0 min.", "r²SCAN single point, 12 runs (spin-polarised): from 10 s (24 atoms, 50 k-points, light settings) to 47 s (24 atoms, 108 k-points) on 16 vCPUs (Intel Xeon), summing to 4.5 min.", "r²SCAN relaxation, 2 runs (spin-polarised, 6 steps): 30 s (12 atoms, 180 k-points) and 36 s (24 atoms, 48 k-points) on 16 vCPUs (Intel Xeon).", "r²SCAN single point with band energies, 3 runs (12 atoms, 180 k-points, spin-polarised): from 22 s (bands at 15 k-points) to 38 s (bands at 342 k-points) on 16 vCPUs, summing to 88 s.", "Together these used 2.2 vCPU-hours."]}}